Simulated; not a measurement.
{"series": "Knocking Hf, kicked with all its shared ligands, off amorphous HfO₂ with 6.7 OH per nm², along the normal, after a modification (6 in the cell, or 5.0 per nm²)", "what_changes": "the modifier, and with it the site", "about": "These values are gathered from the members' own records, and the series may have further members that aren't given here. A pair of members is compared in the methods that have both. The methods disagree on it if two put it in opposite orders, each by more than any stated margin, and it's otherwise too close to tell if one is within that margin. Signs are counted likewise. A percentage is null where the mean size is within the margin. Agreement between methods doesn't show that they're right.", "quantities": [{"quantity": "the least kick that takes it off, in eV", "methods_and_checks": ["Molecular dynamics in r²SCAN in VASP, on few k-points, with each threshold found to within 3%. Where surfaces are compared, each has one site, chosen for its few bonds to the host, and beside a foreign atom if any is. It needn't be the easiest site. A group's atoms all get the same velocity, and the threshold for a recoil of just one of them could be quite different. A sample was searched again in other functionals. Three thresholds in r²SCAN were checked against electron-beam damage. A threshold's largest part is the energy to free an atom, which was checked by 24 elements' cohesive energies, without zero-point or spin–orbit terms. In r²SCAN those are a mean of 0.36 eV (6%) off, and the differences between elements 0.51 eV (25%), of which 94% have the right sign. The three thresholds meet the marks that were set beforehand, and those differences miss theirs, of 20%. Neither check has a surface of this sort, so it's unchecked."], "members": [{"member": "OH replaced by Br: HfBr₃ from atom 63, with 6 bonds to Hf and O", "note": "The search was stopped unfinished, for want of computing time. A kick of 10.14 eV took the Hf off, as HfBr₃(OH). The threshold may be much lower. Its own record lists doubts."}, {"member": "OH replaced by Cl: HfCl₃ from atom 63, with 6 bonds to Hf and O", "r²SCAN": 17.2}, {"member": "OH replaced by F: HfF₃ from atom 63, with 5 bonds to Hf and O", "note": "HfF₃(OH) leaves. Its own record lists doubts.", "r²SCAN": 11.2}, {"member": "added HCl: HfCl₃ from atom 63, with 5 bonds to Hf and O", "note": "HfCl₃(OH) leaves. Its own record lists doubts.", "r²SCAN": 7.93, "PBEsol": 7.11, "RPBE": 4.58}]}, {"quantity": "the frozen removal energy, in eV", "methods_and_checks": ["In VASP, on few k-points. The energy to take the kicked atoms far away with every atom frozen, theirs and the slab's, as single points on the r²SCAN structure. The slab and the free atoms are each neutral, and each the lowest that a few starting spins led to. The other methods start from r²SCAN's electronic states, and only rVV10 has long-range dispersion. Nothing relaxes, so it's more than a desorption energy. It can't be measured."], "members": [{"member": "OH replaced by Br: HfBr₃ from atom 63, with 6 bonds to Hf and O", "note": "Its own record lists doubts.", "r²SCAN": 14.24, "r²SCAN+rVV10": 14.84, "PBEsol": 14.11, "RPBE": 11.77, "HSE06": 13.97}, {"member": "OH replaced by Cl: HfCl₃ from atom 63, with 6 bonds to Hf and O", "r²SCAN": 16.4, "r²SCAN+rVV10": 16.95, "PBEsol": 16.17, "RPBE": 13.79, "HSE06": 16.14}, {"member": "OH replaced by F: HfF₃ from atom 63, with 5 bonds to Hf and O", "note": "Its own record lists doubts.", "r²SCAN": 15.67, "r²SCAN+rVV10": 16.06, "PBEsol": 15.05, "RPBE": 13.02, "HSE06": 15.58}, {"member": "added HCl: HfCl₃ from atom 63, with 5 bonds to Hf and O", "note": "Its own record lists doubts.", "r²SCAN": 14.01, "r²SCAN+rVV10": 14.62, "PBEsol": 13.79, "RPBE": 11.31, "HSE06": 13.72}], "agreement": {"margin": 0.1, "all methods": {"on_each_member's_sign": {"agree": 4, "disagree": 0}, "on_each_pair's_order": {"agree": 6, "disagree": 0}}, "r²SCAN+rVV10 against r²SCAN": {"on_each_member's_sign": {"agree": 4, "disagree": 0}, "on_each_pair's_order": {"agree": 6, "disagree": 0}, "mean_difference": 0.537, "mean_absolute_difference_as_percent_of_the_mean_size": 3.6, "mean_absolute_difference_in_changes_between_members_as_percent_of_their_mean_size": 8.3}, "PBEsol against r²SCAN": {"on_each_member's_sign": {"agree": 4, "disagree": 0}, "on_each_pair's_order": {"agree": 6, "disagree": 0}, "mean_difference": -0.3, "mean_absolute_difference_as_percent_of_the_mean_size": 2.0, "mean_absolute_difference_in_changes_between_members_as_percent_of_their_mean_size": 17.2}, "RPBE against r²SCAN": {"on_each_member's_sign": {"agree": 4, "disagree": 0}, "on_each_pair's_order": {"agree": 6, "disagree": 0}, "mean_difference": -2.61, "mean_absolute_difference_as_percent_of_the_mean_size": 17.3, "mean_absolute_difference_in_changes_between_members_as_percent_of_their_mean_size": 8.5}, "HSE06 against r²SCAN": {"on_each_member's_sign": {"agree": 4, "disagree": 0}, "on_each_pair's_order": {"agree": 6, "disagree": 0}, "mean_difference": -0.227, "mean_absolute_difference_as_percent_of_the_mean_size": 1.5, "mean_absolute_difference_in_changes_between_members_as_percent_of_their_mean_size": 7.1}}}]}